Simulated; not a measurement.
{"formula": "BaLa2In2Se7", "space_group": "Pbam", "property": "the gap in a hybrid whose share of exact exchange follows the crystal's screening", "method": {"name": "a dielectric-dependent hybrid, starting from the crystal as relaxed in r²SCAN+rVV10", "program": "dft", "run_in": "DD-r²SCANH with spin–orbit coupling", "in_general": "DD-r²SCANH is r²SCAN with a share 1/ε∞ of exact exchange at every range. Elements beyond Ni bring spin–orbit coupling, except beside some lanthanides. Zero-point motion, narrowing wide gaps by up to 1 eV, is omitted. Allowing for both, over 39 solids (Riemelmoser et al., 2026, Nat. Commun. 17, 8323) its mean error was 0.1 eV for gaps under 4.5 eV and 0.4 above. HSE06 rivals it only below 2 eV. The DFT code gives the permittivity and the levels, and our own scripts find the band edges among them.", "caveats": ["This hybrid has no fitted number, but its authors chose r²SCAN as its base by agreement with measured band gaps, and this crystal may have been among those compared."]}, "values": {"band_gap_by_DD-r²SCANH_in_eV": 1.76, "excess_of_the_least_direct_gap_over_the_band_gap_by_DD-r²SCANH_in_eV": 0, "electronic_permittivity_by_r²SCAN": 7.7}, "structure": {"cell": {"a": 12.138, "b": 12.955, "c": 4.207}, "sites": [["Ba", "2a", 0, 0, 0], ["La", "4g", 0.1184, 0.3566, 0], ["In", "4h", 0.2132, 0.6207, 0.5], ["Se", "2d", 0, 0.5, 0.5], ["Se", "4g", 0.1409, 0.717, 0], ["Se", "4h", 0.08, 0.1939, 0.5], ["Se", "4h", 0.2109, 0.9344, 0.5]], "relaxed_in": "r²SCAN+rVV10", "starting_structure": "a calculated one from the Open Quantum Materials Database"}, "notes_on_the_results": {"notes": ["The DFT code calculated the crystal as relaxed in r²SCAN+rVV10, with no atom moved, in the dielectric-dependent hybrid DD-r²SCANH, which here is r²SCAN with 13.0% exact exchange at every range.", "That share is the inverse of the electronic permittivity, which by perturbation theory in r²SCAN is 7.70, the mean of the principal values 7.69, 7.70 and 7.73.", "Band gap in DD-r²SCANH, with spin–orbit coupling: 1.76 eV, direct, at Γ. Without the coupling the band gap is 1.83 eV. The change that the coupling makes was found on a coarser k-mesh."]}, "run_times": {"this_calculation": ["r²SCAN DFPT permittivity and Born charges with their ground state (24 atoms, 40 k-points, 176-point k-mesh for the density and further k-points of its own for the field's response): 6.2 min on 16 vCPUs (AMD EPYC).", "r²SCAN-based global hybrid single point with band energies (24 atoms, 24 k-points, bands at 3 k-points): 4.4 min on 32 vCPUs (AMD EPYC).", "r²SCAN-based global hybrid single point with band energies (24 atoms, 6 k-points, bands at 5 k-points): 4.7 min on 16 vCPUs (AMD EPYC).", "r²SCAN+SOC single point with band energies (24 atoms, 12 k-points, with a search for the band edges over many further k-points): 64 s on 16 vCPUs (AMD EPYC).", "r²SCAN-based global hybrid+SOC single point (24 atoms, 6 k-points): 12 min on 32 vCPUs (AMD EPYC).", "Together these used 12 vCPU-hours."]}}